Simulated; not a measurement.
{"step": "CH3OH* → CH3O* + H*", "covered_by": "PF3*, 3 in the cell, or 3.0 a nm²", "face": "Rh(111)", "about": "Part of a network of reactions for the thermal atomic layer deposition of Rh on itself. The slab was cut from the crystal at rev-vdW-DF2's lattice (a = 3.811 Å), and is 6.6 Å thick, with its lowest 50% of atoms held. In rev-vdW-DF2's tests of this slab with Cl, CO and an adatom, a finer k-mesh than the energies' moved an energy of adsorption by up to 0.01 eV (0.6%), a wider cell (where the site was the same) by 0.04 eV (2.1%), and more held layers by 0.06 eV (3.0%), where the percentages are of those energies' mean size. The clean slab has no moment in rev-vdW-DF2, but r²SCAN+rVV10 has a magnetic state that is 3 meV an atom lower, which isn't used.", "method": "Plane-wave PAW DFT in our DFT code. rev-vdW-DF2 made the structures and vibrations, from starts that learned potentials proposed, and r²SCAN+rVV10, optB88-vdW and RPBE are single points on those structures. optB88-vdW is close kin to rev-vdW-DF2, so their agreement shows little. RPBE has no dispersion, so it binds large fragments too weakly, to the slab and to each other. A star marks what is adsorbed. Energies are electronic, with no zero-point energy unless they say so. PET-MAD ran with D3 dispersion. The slab is Rh64, with its lowest 32 atoms held, in a cell of 1.01 nm² by 25 Å, with a dipole correction. Its k-mesh is 2×2 shifted for structures and 3×3 shifted for energies, which are extrapolated from a Gaussian smearing of 0.2 eV. Each energy had a search for lower electronic states. rev-vdW-DF2's also tested for a magnet, and the other methods have spin only where it found one. In a bond or a structure the slab's atoms are marked (s) and the layer's (l), and z is from the slab's highest atom under the layer alone. Atoms count as bonded within 1.22 times the sum of their covalent radii plus 0.1 Å, and hollows of different stacking aren't told apart. Wavenumbers are with the slab held still, so by the reduced mass the stretch of a bond to one of its atoms is too low, by up to about half where that atom is much the lighter. The layer is held still too, so the stretch of a heavy atom's bond to one of its light atoms can be several times too low. The layer's copies are spectators, and whatever the equation names is added to them. Every structure has that same count, which stay whole on the slab but are arranged anew, and its energy is taken against the layer alone, as its own search arranged it, which needn't be the lowest way. What is added can squeeze the spectators into the rest of a small cell, which can cost more than on a wide face at this coverage. Only a metal atom that is added, bare or in a complex, may bond to spectators, and not if one of its ligands is their like. Any other bond to one counts as another species, and so as another step. Whether such a layer would form, or last at a process's temperature, isn't tested here. Each reactant and product is at its lowest found, in a cell of its own with the whole layer.", "the_layer_alone_in_rev-vdW-DF2": {"copies_by_their_bonds": {"P to 1 Rh": 3}}, "search": "The learned potential PET-MAD began 18 scans and 40 guesses with the bonds half made, tried tops in 64 further arrangements of the spectators, and refined the lowest. DFT tried 3 of its lowest paths, and a lower one may exist. Moves between sites, of the spectators too, are taken to be faster than the step.", "known_errors": ["Against 15 barriers of small molecules on Ru, Rh, Ir and NiAl, derived from measurements (three are those of functionals that match molecular beams, one of them RPBE), the mean absolute error was 0.41 eV (46% of the mean size) in rev-vdW-DF2, 0.50 (55%) in r²SCAN+rVV10, 0.35 (39%) in optB88-vdW and 0.16 (18%) in RPBE. On average rev-vdW-DF2 put the 7 from the gas 0.56 eV (77%) too low, the 5 splittings on the surface 0.29 eV (31%) too low and the 3 recombinations 0.28 eV (22%) too high. In rev-vdW-DF2, 29 differences between them of over 0.2 eV (0.87 on average) were 58% off, and 86% had the right sign. So rev-vdW-DF2 missed our pass mark (0.2 eV and 25%, with differences under 50% off and 85% right in sign). RPBE met it. Trends between faces are barely tested. No measured case had a halogen, a precursor or a large ligand, or was on Mo or a silicide.", "That check is of clean faces. Among spectators only two values were checked, water's binding among O on Ru and CO's barrier to burning among O on Rh (with 0.44 of a layer, against the measured 0.5), and the mean absolute error was 0.18 eV (20% of the mean size) in rev-vdW-DF2, 0.33 (37%) in r²SCAN+rVV10, 0.18 (21%) in optB88-vdW and 0.27 (30%) in RPBE. These are too few for a pass.", "A lower arrangement may exist. A fragment that is no step's reactant has seldom had such a start.", "Of 161 random states and tops on covered faces, a search twice as long from another seed found one lower by over 0.1 eV for 29 (18%), by 1.12 eV at most, and only a higher one for 25. It found one for 1 of the 2 that had none.", "In 14 random cases with no spin in the narrower cells, VASP's r²SCAN+rVV10 gave the saddles' heights over their two ends within 0.008 eV of this program's on average (1.0% of their mean size), and 0.04 eV at worst."], "outcome": "The top is a saddle that was converged on DFT's forces, with a negative curvature along its mode. DFT relaxations from its two sides gave the structures before and after it. Those could stop at 0.05 eV/Å, so either may be a shelf and no true minimum.", "top_above_the_reactants_eV": {"covered": {"rev-vdW-DF2": 0.89, "r²SCAN+rVV10": 0.95, "optB88-vdW": 0.94, "RPBE": 0.97, "range": "0.08 eV, 9% of their mean size (0.06 eV without RPBE)"}, "clean": {"rev-vdW-DF2": 0.81, "r²SCAN+rVV10": 0.86, "optB88-vdW": 0.85, "RPBE": 0.93}}, "top_above_the_free_molecule_eV": {"covered": {"rev-vdW-DF2": 0.11, "r²SCAN+rVV10": 0.0, "optB88-vdW": 0.08, "RPBE": 0.95, "range": "0.95 eV, 333% of their mean size (0.11 eV without RPBE)", "signs": "too near zero to tell"}, "clean": {"rev-vdW-DF2": 0.15, "r²SCAN+rVV10": 0.03, "optB88-vdW": 0.15, "RPBE": 0.91}}, "top_above_the_products_eV": {"covered": {"rev-vdW-DF2": 1.0, "r²SCAN+rVV10": 1.16, "optB88-vdW": 0.99, "RPBE": 0.86, "range": "0.30 eV, 30% of their mean size (0.17 eV without RPBE)"}, "clean": {"rev-vdW-DF2": 1.01, "r²SCAN+rVV10": 1.15, "optB88-vdW": 1.0, "RPBE": 0.89}}, "reaction_energy_eV": {"covered": {"rev-vdW-DF2": -0.11, "r²SCAN+rVV10": -0.2, "optB88-vdW": -0.05, "RPBE": 0.11, "range": "0.31 eV, 264% of their mean size (0.15 eV without RPBE)", "signs": "differ, but only by RPBE's"}, "clean": {"rev-vdW-DF2": -0.2, "r²SCAN+rVV10": -0.3, "optB88-vdW": -0.15, "RPBE": 0.04}}, "rise_of_the_top_from_the_clean_face_eV": {"rev-vdW-DF2": -0.04, "r²SCAN+rVV10": -0.03, "optB88-vdW": -0.07, "RPBE": 0.04, "range": "0.11 eV, of values near zero (0.04 eV without RPBE)", "signs": "differ, but only by RPBE's"}, "rates": {"about": "By transition-state theory, at kT/h over the highest in free energy of the top and the two sides, with no tunnelling, diffusion or count of equivalent paths. Where two fragments meet, a constant is per site, and is to be multiplied by both coverages. The adsorbate's atoms vibrate harmonically on a rigid slab, with imaginary modes and those under 50 cm⁻¹ raised to that, which understates the entropy of what is loosely bound. They leave out the layer's own vibrations and the entropy of its arrangements.", "°C": [200, 300, 400], "forward": {"rev-vdW-DF2_zero_point_change_to_the_top_eV": -0.25, "rev-vdW-DF2_prefactor_over_the_top_at_300_°C_per_s": "4.8e+12", "log10_rate_constant_per_s": {"rev-vdW-DF2": [5.8, 7.0, 7.9], "r²SCAN+rVV10": [5.1, 6.5, 7.5], "optB88-vdW": [5.3, 6.6, 7.6], "RPBE": [4.9, 6.3, 7.3], "range": [0.9, 0.7, 0.6], "range_without_RPBE": [0.7, 0.5, 0.4]}}, "backward": {"rev-vdW-DF2_zero_point_change_to_the_top_eV": -0.11, "rev-vdW-DF2_prefactor_over_the_top_at_300_°C_per_s": "3.5e+13", "log10_rate_constant_per_s": {"rev-vdW-DF2": [3.9, 5.7, 6.9], "r²SCAN+rVV10": [2.3, 4.3, 5.8], "optB88-vdW": [4.0, 5.8, 7.0], "RPBE": [5.5, 7.0, 8.0], "range": [3.2, 2.7, 2.2], "range_without_RPBE": [1.7, 1.5, 1.2]}}, "from_the_gas": {"about": "Of an ideal gas that is trapped at every collision, and then either leaves or takes this step, on 15 sites a nm². It assumes a free way to where the path begins, which may be a ready hole in the layer, so the real chance may be orders of magnitude lower.", "collisions_per_site_and_s_at_10_Pa": [14000.0, 13000.0, 12000.0], "log10_chance_per_collision_if_the_way_in_is_free": {"rev-vdW-DF2": [-3.0, -3.0, -2.9], "r²SCAN+rVV10": [-1.8, -2.0, -2.1], "optB88-vdW": [-2.7, -2.7, -2.7], "RPBE": [-11.9, -10.3, -9.2], "range": [10.1, 8.3, 7.1], "range_without_RPBE": [1.2, 1.0, 0.8]}}}, "in_rev-vdW-DF2": {"apart": {"CH3OH*": "O to 1 Rh", "CH3O*": "O to 3 Rh", "H*": "H to 3 Rh"}, "along_the_path": {"before": {"eV_against_the_top_on_the_structures_mesh": -0.86, "parting_O5–H6_Å": 0.98, "bonded": "O to 1 Rh"}, "top": {"eV_against_the_top_on_the_structures_mesh": 0.0, "parting_O5–H6_Å": 1.52, "bonded": "O to 1 Rh; H to 1 Rh"}, "after": {"eV_against_the_top_on_the_structures_mesh": -0.53, "parting_O5–H6_Å": 3.24, "bonded": "O to 1 Rh; H to 3 Rh"}}, "at_the_top": {"bonds_to_the_slab_Å": {"O5–Rh(s)": [2.06], "H6–Rh(s)": [1.77]}, "own_bonds_Å": {"C1–H2": 1.1, "C1–H3": 1.1, "C1–H4": 1.11, "C1–O5": 1.42}, "bader_charge_e": -0.24, "bader_charges_e": {"C1": 0.48, "H2": 0.04, "H3": 0.03, "H4": -0.0, "O5": -0.91, "H6": 0.12}, "work_function_eV": {"the_layer_alone": 5.61, "with_it": 5.4}, "wavenumbers_cm-1": "871i 69 82 161 214 229 387 519 865 977 1098 1105 1384 1395 1407 2791 2933 2980", "to_the_nearest_spectators_Å": ["H3–F(l) 2.76", "H4–P(l) 3.46", "C1–F(l) 3.58"], "structure_Å": "C1 0.00 0.00 2.73; H2 -0.44 0.35 3.68; H3 0.98 -0.48 2.92; H4 -0.68 -0.76 2.30; O5 0.16 1.12 1.87; H6 -1.09 1.49 1.09; Rh(s) 0.58 0.78 -0.11; Rh(s) -2.15 0.80 -0.15; F(l) 2.58 -2.72 2.94; P(l) -2.15 -3.89 2.14; F(l) -3.51 0.64 2.95"}}, "doubts": ["The barrier to getting through the layer from the gas has no estimate here, and may be what limits this step."], "run_times": ["a search for a fragment's layers with the learned potential PET-MAD (96 atoms): 1,648 s on 16 vCPUs (AMD EPYC).", "anneals by molecular dynamics, and relaxations with a learned potential, and not DFT (76 atoms): 96 s on one shared H100.", "relaxations with a learned potential, and not DFT (76 atoms): 1 s on one shared H100.", "rev-vdW-DF2 relaxation of a slab in our DFT code, 4 runs (76 atoms): 60 to 144 s each on 16 vCPUs (AMD EPYC).", "rev-vdW-DF2 single point on a slab in our DFT code, with a search for lower electronic states, 4 runs (76 to 82 atoms): 34 to 442 s each on 16 vCPUs (AMD EPYC).", "a search for a fragment's poses with the learned potential PET-MAD (70 atoms): 238 s on 16 vCPUs (AMD EPYC).", "a search for a step's saddles with the learned potential PET-MAD, 2 runs (70 to 82 atoms): 547 to 718 s each on 16 vCPUs (AMD EPYC).", "a search for a fragment's poses among spectators with the learned potential PET-MAD (82 atoms): 515 s on 16 vCPUs (AMD EPYC).", "rev-vdW-DF2 search for a saddle and its ends in our DFT code, with the learned potential PET-MAD choosing the steps (82 atoms): 1,073 s on 16 vCPUs (AMD EPYC).", "r²SCAN+rVV10 single point on a slab in our DFT code, with a search for lower electronic states, 2 runs (76 to 82 atoms): 217 to 227 s each on 16 vCPUs (AMD EPYC).", "optB88-vdW single point on a slab in our DFT code, with a search for lower electronic states, 2 runs (76 to 82 atoms): 82 to 94 s each on 16 vCPUs (AMD EPYC).", "RPBE single point on a slab in our DFT code, with a search for lower electronic states, 2 runs (76 to 82 atoms): 51 to 60 s each on 16 vCPUs (AMD EPYC).", "rev-vdW-DF2 force constants of an adsorbate by finite differences in our DFT code (82 atoms): 720 s on 16 vCPUs (Intel Xeon)."]}